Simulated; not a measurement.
{"formula": "NaNO3", "space_group": "R-3c", "property": "phonon spectrum", "method": {"name": "harmonic phonons by finite displacements in r²SCAN", "program": "The DFT code for the forces and phonopy 4.13 for the interpolation, with our own scripts for the force constants and sums", "known_error": "In our tests of r²SCAN on insulators without moments, the highest optical frequency at Γ, without any longitudinal shift, was typically 1.3% from the measured one (91 crystals) and the entropy at 298 K 1.2% (62), with nine in ten within about 6 and 4%, but one soft polar mode was 30% too low."}, "notes": ["The force constants are from frozen waves at 8 distinct wavevectors, on a superlattice that is at least 16 Å across.", "The LO–TO splitting is from Born charges and ε∞ found by perturbation theory with r²SCAN.", "The optical frequencies at Γ are without the shift of the longitudinal modes.", "The sums over the modes are given whether or not the crystal survives to each temperature, and leave out anharmonicity and thermal expansion.", "An instability between the calculated wavevectors could be missed, as could a weak one to a uniform strain.", "The Debye temperature is that of a Debye spectrum with the same mean frequency, and can lie far from the usual one, which rests on the sound waves.", "The dispersion's lines are in the reciprocal axes of the conventional cell, and run from Γ up to the wave that doubles the primitive cell. A point with * is interpolated, which is least sure for the lowest branches, and can make a real mode imaginary. At ζ = 0 the longitudinal modes have their shift for that direction.", "Wavevectors q are in the reciprocal axes of the conventional cell.", "The remaining notes are on the crystal's structure and ground state.", "The gap in r²SCAN is typically 20 to 30% too narrow, by our tests."], "structure": {"cell": {"a": 5.075, "c": 16.39}, "sites": [["Na", "6b", 0, 0, 0], ["N", "6a", 0, 0, 0.25], ["O", "18e", 0.2466, 0, 0.25]], "relaxed_in": "r²SCAN", "starting_structure": "a measured one from the Crystallography Open Database"}, "values": {"has_imaginary_modes": false, "highest_frequency_cm-1": 1487, "optical_frequencies_at_gamma_cm-1": [64, 98, 98, 116, 116, 135, 192, 194, 194, 205, 205, 211, 235, 235, 235, 733, 733, 734, 734, 832, 833, 1094, 1094, 1378, 1378, 1410, 1410], "highest_longitudinal_frequency_at_gamma_cm-1": 1487, "frequencies_at_zone_boundary_cm-1": {"q = (1/2, 0, 1/2)": [60, 60, 97, 97, 120, 120, 130, 130, 150, 150, 171, 171, 221, 221, 226, 226, 236, 236, 731, 731, 732, 732, 833, 833, 1093, 1093, 1408, 1408, 1453, 1453], "q = (0, 1/2, 1)": [64, 72, 77, 107, 109, 110, 118, 122, 161, 168, 182, 190, 194, 201, 231, 238, 243, 251, 731, 732, 732, 732, 833, 834, 1093, 1094, 1381, 1408, 1439, 1467], "q = (0, 0, 3/2)": [76, 76, 76, 76, 109, 109, 123, 123, 147, 147, 147, 147, 227, 227, 227, 227, 257, 257, 734, 734, 734, 734, 835, 835, 1094, 1094, 1394, 1394, 1394, 1394]}, "dispersion_cm-1": {"(ζ, 0, 0)": {"ζ = 0": [0, 0, 0, 64, 98, 107, 116, 116, 135, 192, 194, 200, 205, 205, 211, 235, 235, 280, 733, 733, 734, 734, 832, 833, 1094, 1094, 1378, 1410, 1410, 1487], "ζ = 3/4": [46, 60, 78, 85, 101, 119, 130, 132, 146, 149, 169, 185, 214, 215, 233, 236, 240, 246, 732, 733, 733, 733, 834, 834, 1094, 1094, 1394, 1408, 1425, 1433], "ζ = 3/2": [64, 72, 77, 107, 109, 110, 118, 122, 161, 168, 182, 190, 194, 201, 231, 238, 243, 251, 731, 732, 732, 732, 833, 834, 1093, 1094, 1381, 1408, 1439, 1467]}, "(ζ, ζ, 0)": {"ζ = 0": [0, 0, 0, 64, 98, 107, 116, 116, 135, 192, 194, 200, 205, 205, 211, 235, 235, 280, 733, 733, 734, 734, 832, 833, 1094, 1094, 1378, 1410, 1410, 1487], "ζ = 1/3*": [62, 86, 97, 97, 105, 115, 122, 138, 151, 159, 187, 189, 202, 214, 219, 234, 235, 241, 731, 731, 731, 731, 833, 833, 1093, 1093, 1403, 1409, 1451, 1459], "ζ = 1/2": [64, 72, 77, 107, 109, 110, 118, 122, 161, 168, 182, 190, 194, 201, 231, 238, 243, 251, 731, 732, 732, 732, 833, 834, 1093, 1094, 1381, 1408, 1439, 1467]}, "(0, 0, ζ)": {"ζ = 0": [0, 0, 0, 96, 98, 98, 116, 116, 135, 192, 194, 194, 205, 205, 211, 235, 235, 280, 733, 733, 734, 734, 833, 836, 1094, 1094, 1378, 1378, 1410, 1410], "ζ = 3/4*": [38, 38, 60, 101, 101, 104, 120, 120, 129, 163, 176, 176, 217, 217, 234, 234, 234, 274, 733, 733, 734, 734, 834, 836, 1093, 1094, 1383, 1383, 1405, 1405], "ζ = 3/2": [76, 76, 76, 76, 109, 109, 123, 123, 147, 147, 147, 147, 227, 227, 227, 227, 257, 257, 734, 734, 734, 734, 835, 835, 1094, 1094, 1394, 1394, 1394, 1394]}}, "density_of_states": {"bin_width_cm-1": 100, "percent_of_modes": [13, 27, 20, 0, 0, 0, 0, 13, 7, 0, 7, 0, 0, 3, 10]}, "mean_frequency_cm-1": 509, "mean_frequency_by_element_cm-1": {"Na": 185, "N": 947, "O": 472}, "debye_temperature_of_the_mean_frequency_K": 977, "widest_gap_cm-1": 450, "branch_groups": [{"branches": 18, "range_cm-1": [0, 280], "kinetic_energy_percent": {"O": 59, "Na": 33}}, {"branches": 4, "range_cm-1": [730, 734], "kinetic_energy_percent": {"O": 93}}, {"branches": 2, "range_cm-1": [832, 837], "kinetic_energy_percent": {"N": 77, "O": 23}}, {"branches": 2, "range_cm-1": [1092, 1095], "kinetic_energy_percent": {"O": 100}}, {"branches": 4, "range_cm-1": [1378, 1487], "kinetic_energy_percent": {"N": 71, "O": 29}}], "zero_point_energy_meV_per_atom": 94.7, "vibrational_free_energy_meV_per_atom": {"50 K": 94, "100 K": 92, "200 K": 80, "298 K": 61, "600 K": -29, "1000 K": -198}, "vibrational_entropy_J_per_K_mol_atoms": {"50 K": 2.2, "100 K": 7.3, "200 K": 15.6, "298 K": 21.7, "600 K": 34.8, "1000 K": 46.1}, "isochoric_heat_capacity_J_per_K_mol_atoms": {"50 K": 4.6, "100 K": 9.9, "200 K": 14.0, "298 K": 16.4, "600 K": 20.9, "1000 K": 23.1}, "isochoric_specific_heat_at_298_K_J_per_g_K": 0.963, "mean_on_site_force_constant_N_per_m": {"Na": 52, "N": 960, "O": 383}, "rms_displacement_along_one_axis_at_298_K_Å": {"Na": 0.138, "N": 0.128, "O": 0.161}, "rms_displacement_along_one_axis_at_0_K_Å": {"Na": 0.069, "N": 0.06, "O": 0.076}, "rms_displacement_by_axis_at_298_K_Å": {"Na": {"c": 0.145, "perpendicular to c": 0.135}, "N": {"c": 0.135, "perpendicular to c": 0.125}, "O": {"c": 0.182, "perpendicular to c": 0.15}}}, "measured": ["The measured heat capacity is 18.58 J/(K·mol of atoms), at 298 K (quoted by the CRC Handbook of Chemistry and Physics, 2000).", "The measured standard entropy is 23.3 J/(K·mol of atoms), at 298 K (quoted by the CRC Handbook of Chemistry and Physics, 2000).", "The measured highest Raman-active phonon that isn't an LO mode is 1384 cm⁻¹, by Raman spectroscopy, on a film (Kim et al., RSC Advances, 2023).", "A measured heat capacity is at constant pressure, and so tends to lie above one at constant volume. It also includes any share of the spins and of the conduction electrons.", "A measured entropy includes any share of the spins and of the conduction electrons, and what expansion adds, which a value at a fixed volume leaves out.", "A measured frequency includes anharmonicity, which a harmonic one leaves out, and a mode that the measurement doesn't see can lie higher.", "Measured: heat capacity 92.88 J/(mol K), or 18.58 J/(K·mol of atoms) (298 K).", "Measured: heat capacity 92.88 J/(mol K) (298 K).", "Measured: heat capacity 93.1 J/(mol K) (298 K).", "Measured on NaNO3 (R-3c): highest zone-centre phonon 1384 cm⁻¹ (powder, film, micro-Raman).", "Measured: standard entropy 27.8 cal/(mol K) (soda niter, 298 K).", "Measured: standard entropy 116.3 J/(mol K) (298 K).", "Measured: standard entropy 116 J/(mol K) (298 K)."], "ground_state": {"method": "r²SCAN", "program": "dft", "energy_above_hull_meV_per_atom": 0, "magnetic_order": "none"}, "notes_on_the_results": {"notes": ["The zone's boundary is listed only where a wave doubles the cell. The softest mode there has 84% of its kinetic energy on O and 12% on N. O moves furthest."]}, "run_times": {"this_property": ["r²SCAN single point, 9 runs (10 atoms, 128 k-points): 8 to 15 s each on 4 vCPUs (AMD EPYC), summing to 2.1 min.", "r²SCAN single point, 54 runs: from 5 s (20 atoms, 64 k-points) to 21 s (40 atoms, 32 k-points) on 16 vCPUs (AMD EPYC), summing to 11 min.", "r²SCAN DFPT permittivity and Born charges with their ground state (10 atoms, 108 k-points, further k-points of its own for the field's response): 6 s on 16 vCPUs (AMD EPYC).", "phonopy, phonon spectrum and thermal properties from given force constants (10 atoms): 4 s on 4 vCPUs (Intel Xeon).", "phonopy, phonon density of states from given force constants (10 atoms): 2 s on 4 vCPUs (Intel Xeon).", "phonopy, phonon dispersion from given force constants (10 atoms): 1 s on 4 vCPUs (Intel Xeon).", "Together these used 3.0 vCPU-hours."]}}